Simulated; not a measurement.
{"material": "amorphous SiO₂/largely crystalline HfO₂ with an oxide layer of 50% Ba and 50% Nd", "family": "dipole layers between amorphous silica and largely crystalline hafnia", "design": {"dopant": "Ba", "codopant": "Nd", "share": 50}, "added_cations_1e14_per_cm2": {"Ba": 3.63, "Nd": 3.63}, "method": "Learned potentials made this structure. NEP89 quenched the two films, and PET-MAD relaxed them, and then, with every mass set to 25 u, melted the middle of the stack at 5000 K, held it at 3200 K for 4.5 ps, cooled it to 1400 K in 9 ps and then to 100 K, and relaxed it. r²SCAN in our DFT code at 500 eV (PAW, Γ point, dipole correction) then relaxed it for up to 12 steps, towards 0.12 eV/Å. Atoms tagged 0 stayed where the potentials put them, and those tagged 2 moved as one body. The undoped stacks' and crystalline oxides' values were calculated beforehand in our DFT code, with the same PAW files. A threshold shift is the vacuum step of a blank, which is the same stack with a layer of HfO₂, less this stack's. The learned potential is poor for open 4f shells, so it melted La in place of Nd, and only the DFT relaxation tells the two apart. There Nd is trivalent, with its 4f electrons held in the core, so their levels are left out of the gap.", "check_against_measurements": "This method missed its check: for six elements, differences between mean shifts were 0.32 V off, where 0.25 was allowed and predicting no change gives 0.44. That supports a large change's direction, and not its size. The other quantities are unchecked. No measured shift was compared for Ba. No measured shift was compared for Nd.", "limits": "There is no silicon channel, gate metal or fixed charge, and the layer was put at the interface by hand. The potentials have no explicit long-range electrostatics. PET-MAD's energies favour large dipoles more than r²SCAN's do, so it probably exaggerates differences between layers. The slab's free faces can set its gap. The melt's height is fixed by an assumed volume for each oxide, which the added thickness mostly repeats.", "note": "This is one small glass. Its step scatters from glass to glass by 0.6 to 1.2 V, depending on the layer, so only the mean of many is a prediction. A state's shares are as our DFT code divides it among the atoms, and another division would give other shares.", "caution": "Some of these results are doubtful; see the notes after them.", "zero_of_the_shifts": "The blank only adds HfO₂ to HfO₂, which should shift nothing, yet its vacuum step lies 0.26 ± 0.05 V from that of the stack with no layer, for an unknown cause. So the zero of these shifts is unsure by about that much, and those from the blank were mostly more negative than the measured ones.", "threshold_shift_of_all_cells_V": {"mean": -1.04, "standard_error": 0.076, "cells": 128, "mean_from_the_stack_with_no_layer": -0.775}, "r2SCAN": {"vacuum_step_hafnia_less_silica_eV": -0.98, "slab_gap_eV": 4.546, "highest_filled_state_shares": {"Si": 0.02, "O": 0.94, "Hf": 0.01, "Ba": 0.01, "Nd": 0.02}, "lowest_empty_state_shares": {"Si": 0.03, "O": 0.45, "Hf": 0.48, "Ba": 0.02, "Nd": 0.02}, "threshold_shift_V": -0.872, "largest_force_left_eV_per_angstrom": 0.12, "dopants": {"Ba": {"effective_coordination_number": 4.75, "oxygen_bond_angstrom": 2.667, "share_of_its_oxygens_on_Si": 0.83, "share_of_its_oxygens_on_Hf": 0.28}, "Nd": {"effective_coordination_number": 4.72, "oxygen_bond_angstrom": 2.344, "share_of_its_oxygens_on_Si": 0.57, "share_of_its_oxygens_on_Hf": 0.5}}, "Si_O_Si_bridges": 39, "oxygens_on_one_Si": 17, "O_O_bonds": 0}, "structure_from_the_learned_potentials": {"cell_angstrom": [10.5, 10.5, 30.0], "elements": "Si Si Si O O O O O Si O O O O O O O O O Si O Si O O O Si O O O O O Si O Si O O Si Si O Si Si Si O O O Si O O O Si O O Si O Si Si O O O O O O O O Si O O O Si Si O Si Si Hf O O Hf Hf O Hf O O O O O O Hf O Hf O Hf Hf O O Hf Hf O O O O Hf O O Hf O O O O Hf Hf Hf O Hf O O O O O Hf O O O O O Hf O Hf Hf O Hf O O O Hf O Hf O O O O O Hf O O O Ba O Ba O O O Nd Nd O O Nd O O O Ba Nd O Ba", "tags": "101000110010010110110100101010110101100011110110011011010001100101011000122122212221121222221212122211121121112211112121112121221111222221211121111111111111111111", "positions_angstrom": [[6.412, 9.267, 10.693], [5.356, 6.507, 6.079], [5.7, 1.35, 9.289], [4.18, 5.397, 5.918], [1.628, 4.806, 5.846], [1.114, 8.47, 8.013], [5.216, 1.882, 10.728], [8.731, 2.566, 14.439], [8.049, 5.33, 6.291], [6.78, 2.412, 8.744], [1.93, 4.656, 15.319], [6.089, 2.103, 6.227], [2.906, 4.525, 8.142], [4.308, 3.512, 15.123], [0.042, 10.028, 6.214], [6.735, 1.759, 12.926], [7.14, 9.312, 15.673], [6.75, 5.894, 5.486], [3.313, 5.479, 9.395], [7.566, 8.425, 11.34], [1.043, 8.726, 6.421], [5.305, 8.168, 10.077], [2.514, 9.02, 5.862], [9.442, 9.755, 8.547], [1.035, 1.694, 9.545], [4.476, 9.098, 7.765], [5.595, 10.055, 11.9], [7.927, 3.803, 6.799], [3.07, 2.191, 17.096], [8.487, 1.21, 6.996], [9.842, 3.968, 11.022], [2.266, 1.023, 10.133], [0.017, 8.71, 9.171], [0.265, 4.746, 12.14], [3.513, 2.834, 6.205], [3.52, 0.54, 14.28], [7.815, 2.997, 13.176], [0.571, 7.324, 5.76], [4.574, 1.642, 6.578], [4.758, 7.742, 8.599], [5.448, 1.171, 12.156], [1.588, 7.03, 12.494], [6.483, 10.421, 9.525], [7.084, 4.374, 13.492], [0.358, 5.767, 6.199], [0.269, 2.882, 10.247], [0.518, 9.237, 10.581], [5.62, 6.753, 7.662], [9.351, 6.058, 8.725], [2.096, 5.36, 10.474], [9.134, 4.944, 9.92], [4.083, 9.208, 6.184], [4.706, 5.204, 10.075], [1.778, 5.513, 12.068], [9.804, 0.37, 7.418], [9.662, 7.381, 9.543], [4.896, 7.964, 5.46], [0.142, 5.61, 7.82], [4.504, 1.344, 8.183], [5.963, 2.477, 16.963], [6.608, 7.236, 17.028], [0.369, 1.413, 8.123], [4.37, 0.25, 5.76], [7.922, 8.01, 16.276], [9.456, 5.36, 5.464], [2.069, 1.088, 14.659], [3.315, 7.041, 8.765], [3.351, 4.794, 14.602], [4.471, 2.328, 16.268], [8.207, 6.273, 7.611], [3.06, 4.377, 6.519], [7.349, 2.369, 7.208], [6.226, 7.435, 19.081], [9.86, 5.263, 24.484], [6.363, 8.07, 24.539], [8.144, 10.434, 20.439], [1.114, 9.221, 24.108], [9.862, 0.013, 24.485], [8.111, 3.97, 24.113], [4.562, 3.58, 18.925], [1.112, 7.751, 22.718], [1.11, 5.226, 22.526], [2.861, 5.263, 24.48], [6.634, 9.099, 20.229], [8.079, 1.022, 18.729], [2.862, 1.387, 23.01], [4.596, 0.857, 15.489], [8.114, 9.22, 24.113], [6.359, 2.82, 24.54], [6.361, 1.384, 23.015], [1.111, 3.971, 24.108], [8.109, 2.499, 22.726], [4.552, 6.277, 18.844], [2.863, 6.637, 23.01], [8.079, 4.974, 20.425], [4.62, 10.476, 22.527], [6.404, 1.129, 20.859], [2.863, 8.073, 24.535], [4.617, 5.227, 22.528], [4.612, 3.97, 24.11], [1.155, 3.563, 18.878], [2.851, 6.388, 20.824], [1.099, 10.253, 20.379], [8.112, 7.75, 22.724], [1.078, 8.886, 18.79], [8.132, 6.436, 19.004], [8.111, 5.224, 22.53], [2.848, 7.653, 19.016], [9.935, 7.56, 19.11], [2.858, 2.407, 19.192], [4.614, 7.751, 22.722], [9.86, 1.384, 23.013], [9.702, 2.718, 17.023], [8.707, 3.137, 11.8], [8.986, 8.422, 17.463], [6.29, 6.379, 20.849], [8.111, 10.474, 22.53], [6.26, 2.446, 19.171], [6.361, 5.261, 24.487], [9.878, 1.163, 20.811], [6.322, 3.858, 20.683], [1.088, 6.363, 18.862], [1.11, 10.476, 22.526], [9.868, 2.521, 19.007], [9.865, 8.072, 24.536], [4.673, 10.157, 20.343], [4.615, 9.221, 24.111], [1.11, 2.5, 22.719], [1.12, 4.997, 20.398], [9.693, 9.118, 20.386], [1.087, 1.023, 18.784], [9.901, 6.403, 20.878], [6.363, 6.634, 23.014], [4.612, 2.501, 22.72], [9.861, 6.636, 23.012], [6.362, 0.011, 24.489], [2.863, 0.013, 24.478], [9.823, 3.902, 20.548], [2.86, 2.823, 24.534], [2.874, 9.111, 20.501], [4.539, 4.97, 20.437], [2.785, 1.105, 20.838], [9.862, 2.822, 24.537], [2.823, 8.133, 16.987], [7.415, 4.732, 16.129], [4.052, 1.294, 12.94], [5.689, 5.914, 12.123], [8.487, 7.025, 15.147], [2.96, 4.733, 12.944], [4.625, 1.052, 18.988], [4.651, 8.146, 15.752], [0.601, 2.809, 15.254], [4.671, 8.78, 18.771], [2.833, 3.844, 20.717], [1.53, 10.177, 16.752], [4.342, 6.084, 14.724], [3.492, 9.44, 14.115], [10.195, 0.257, 15.768], [2.804, 9.246, 11.405], [8.127, 0.865, 16.207], [7.976, 3.616, 18.824], [9.615, 7.842, 12.705]]}, "structure_after_r2SCAN": {"cell_angstrom": [10.5, 10.5, 30.0], "elements": "Si Si Si O O O O O Si O O O O O O O O O Si O Si O O O Si O O O O O Si O Si O O Si Si O Si Si Si O O O Si O O O Si O O Si O Si Si O O O O O O O O Si O O O Si Si O Si Si Hf O O Hf Hf O Hf O O O O O O Hf O Hf O Hf Hf O O Hf Hf O O O O Hf O O Hf O O O O Hf Hf Hf O Hf O O O O O Hf O O O O O Hf O Hf Hf O Hf O O O Hf O Hf O O O O O Hf O O O Ba O Ba O O O Nd Nd O O Nd O O O Ba Nd O Ba", "tags": "101000110010010110110100101010110101100011110110011011010001100101011000122122212221121222221212122211121121112211112121112121221111222221211121111111111111111111", "positions_angstrom": [[6.324, 9.345, 10.73], [5.356, 6.507, 6.079], [5.677, 1.389, 9.294], [4.18, 5.397, 5.918], [1.628, 4.806, 5.846], [1.114, 8.47, 8.013], [5.136, 1.96, 10.686], [8.455, 2.751, 14.375], [8.049, 5.33, 6.291], [6.78, 2.412, 8.744], [1.477, 4.972, 15.087], [6.089, 2.103, 6.227], [2.906, 4.525, 8.142], [3.89, 3.815, 14.997], [0.042, 10.028, 6.214], [6.503, 1.885, 12.94], [6.668, 9.782, 15.394], [6.75, 5.894, 5.486], [3.233, 5.495, 9.402], [7.493, 8.553, 11.4], [1.043, 8.726, 6.421], [5.28, 8.201, 10.078], [2.514, 9.02, 5.862], [9.442, 9.755, 8.547], [0.977, 1.691, 9.575], [4.476, 9.098, 7.765], [5.425, 10.145, 11.883], [7.927, 3.803, 6.799], [2.521, 2.606, 16.925], [8.487, 1.21, 6.996], [9.684, 3.946, 10.989], [2.241, 1.07, 10.152], [0.017, 8.71, 9.171], [0.105, 4.753, 12.076], [3.513, 2.834, 6.205], [3.106, 0.825, 14.126], [7.554, 3.149, 13.101], [0.571, 7.324, 5.76], [4.574, 1.642, 6.578], [4.758, 7.742, 8.599], [5.259, 1.269, 12.131], [1.362, 7.119, 12.347], [6.449, 10.467, 9.552], [6.85, 4.546, 13.391], [0.358, 5.767, 6.199], [0.096, 2.777, 10.312], [0.463, 9.325, 10.561], [5.62, 6.753, 7.662], [9.351, 6.058, 8.725], [1.911, 5.42, 10.356], [9.065, 4.905, 9.838], [4.083, 9.208, 6.184], [4.58, 5.245, 10.171], [1.556, 5.599, 11.935], [9.804, 0.37, 7.418], [9.676, 7.374, 9.551], [4.896, 7.964, 5.46], [0.142, 5.61, 7.82], [4.504, 1.344, 8.183], [5.466, 2.835, 16.84], [6.044, 7.739, 16.82], [0.369, 1.413, 8.123], [4.37, 0.25, 5.76], [7.37, 8.493, 16.091], [9.456, 5.36, 5.464], [1.655, 1.425, 14.409], [3.315, 7.041, 8.765], [2.94, 5.069, 14.467], [3.981, 2.661, 16.15], [8.207, 6.273, 7.611], [3.06, 4.377, 6.519], [7.349, 2.369, 7.208], [5.672, 8.003, 18.877], [9.282, 5.865, 24.286], [5.785, 8.672, 24.341], [7.592, 11.0, 20.256], [0.536, 9.823, 23.91], [9.284, 0.615, 24.287], [7.533, 4.573, 23.915], [4.007, 4.136, 18.718], [0.534, 8.353, 22.52], [0.532, 5.829, 22.328], [2.283, 5.866, 24.282], [6.087, 9.675, 20.012], [7.562, 1.568, 18.538], [2.284, 1.99, 22.812], [4.024, 1.136, 15.471], [7.536, 9.822, 23.915], [5.781, 3.423, 24.342], [5.783, 1.986, 22.817], [0.533, 4.573, 23.91], [7.531, 3.102, 22.528], [3.993, 6.85, 18.637], [2.285, 7.239, 22.812], [7.512, 5.557, 20.234], [4.042, 11.079, 22.329], [5.848, 1.703, 20.661], [2.285, 8.676, 24.337], [4.039, 5.83, 22.33], [4.034, 4.573, 23.912], [0.601, 4.144, 18.706], [2.278, 6.979, 20.626], [0.539, 10.84, 20.202], [7.534, 8.352, 22.526], [0.534, 9.472, 18.612], [7.578, 6.999, 18.804], [7.533, 5.826, 22.332], [2.28, 8.217, 18.849], [9.372, 8.16, 18.911], [2.29, 2.992, 19.04], [4.036, 8.354, 22.524], [9.282, 1.987, 22.814], [9.168, 3.297, 16.862], [8.483, 3.203, 11.751], [8.334, 9.048, 17.32], [5.718, 6.972, 20.646], [7.533, 11.077, 22.332], [5.701, 2.997, 18.989], [5.783, 5.863, 24.289], [9.311, 1.752, 20.62], [5.752, 4.44, 20.492], [0.507, 6.942, 18.662], [0.532, 11.078, 22.328], [9.314, 3.097, 18.832], [9.287, 8.675, 24.338], [4.132, 10.708, 20.165], [4.037, 9.823, 23.912], [0.532, 3.102, 22.52], [0.548, 5.589, 20.202], [9.135, 9.702, 20.197], [0.574, 1.607, 18.618], [9.332, 7.003, 20.676], [5.785, 7.237, 22.816], [4.034, 3.104, 22.522], [9.283, 7.238, 22.813], [5.784, 0.613, 24.29], [2.285, 0.616, 24.28], [9.257, 4.496, 20.358], [2.282, 3.425, 24.336], [2.32, 9.707, 20.314], [3.985, 5.546, 20.232], [2.197, 1.711, 20.671], [9.284, 3.425, 24.339], [2.258, 8.648, 16.819], [7.166, 5.086, 16.04], [3.842, 1.487, 12.844], [5.426, 6.139, 12.214], [8.066, 7.436, 15.098], [2.756, 4.889, 12.809], [4.035, 1.602, 18.834], [4.085, 8.427, 15.626], [0.176, 3.096, 15.15], [4.107, 9.344, 18.58], [2.278, 4.443, 20.531], [1.315, 10.8, 16.732], [3.873, 6.405, 14.62], [3.1, 9.721, 13.959], [9.916, 0.772, 15.832], [2.751, 9.238, 11.315], [7.794, 1.19, 16.158], [7.412, 4.176, 18.651], [9.535, 8.134, 12.787]]}, "notes_on_the_results": {"known_limit": "Where our DFT code holds a lanthanide's 4f shell in the core, it uses pslibrary's PAW files with an added f projector. That projector was set by agreement with VASP, so a repeat in VASP isn't wholly independent. "}, "run_times": ["melt and quench of 2 cells with the learned potential PET-MAD, 64 runs (162 atoms): 2,136 to 4,537 s each on 4 vCPUs (AMD EPYC, Intel Xeon).", "r²SCAN relaxation in our DFT code, 128 runs (162 atoms): 134 to 1,223 s each on 16 vCPUs (AMD EPYC, Intel Xeon).", "HSE06 single point in our DFT code, 4 runs (162 atoms): 414 to 756 s each on 16 vCPUs (AMD EPYC, Intel Xeon)."]}